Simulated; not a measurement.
{"formula": "MgIn2Se2S2", "space_group": "R-3m", "property": "band gap under pressure", "method": {"name": "r²SCAN+rVV10, from cells of slightly less and more volume with the shape and atoms relaxed, at 0 K", "program": "dft", "known_error": "In our tests of r²SCAN on nine mostly stiff crystals without moments, the gap's dE/d ln V was on average 1.0 eV from the measured one and its dE/dP 7 meV per GPa, though a soft crystal's error per GPa can be many times that."}, "notes": ["Its molecules, chains or layers are only weakly bound to one another, so the modulus, and any slope per GPa, is rough.", "The remaining notes are on the crystal's structure and ground state.", "The gap in r²SCAN+rVV10 is typically 20 to 30% too narrow, by our tests."], "structure": {"cell": {"a": 3.986, "c": 38.939}, "sites": [["Mg", "3a", 0, 0, 0], ["In", "6c", 0, 0, 0.2397], ["Se", "6c", 0, 0, 0.1259], ["S", "6c", 0, 0, 0.3009]], "relaxed_in": "r²SCAN+rVV10", "starting_structure": "a calculated one, made by putting other elements into a structure from the Materials Project or the Crystallography Open Database and relaxing it with the learned potential PET-OMat"}, "values": {"gap_slope_with_pressure_meV_per_GPa": 49.1, "gap_slope_with_log_volume_eV": -1.64, "least_direct_gap_slope_with_log_volume_eV": -1.6, "hydrostatic_bulk_modulus_GPa": 33.4}, "ground_state": {"method": "r²SCAN+rVV10", "program": "dft", "energy_above_hull_meV_per_atom": 9, "band_gap_eV": 1.61, "magnetic_order": "none"}, "notes_on_the_results": {"notes": ["With 2% less and more volume (steps of 0.02 in ln V), and the shape and atoms relaxed, the pressure changes by +0.75 and −0.59 GPa, which is a bulk modulus of 33.4 GPa. Each 1% of volume changes a by 0.23% and c by 0.54%.", "The r²SCAN+rVV10 gap changes by +36 meV when squeezed and by −29 meV when stretched, so dE/d ln V is −1.64 eV and dE/dP is 49.1 meV per GPa.", "The least direct gap changes by +36 meV when squeezed and by −28 meV when stretched, so its dE/d ln V is −1.60 eV and its dE/dP is 47.8 meV per GPa."]}, "run_times": {"this_property": ["r²SCAN+rVV10 relaxation in a fixed cell, 7 runs (7 atoms, 256 k-points): from 6 s (1 step) to 12 s (4 steps) on 16 vCPUs (AMD EPYC), summing to 67 s.", "r²SCAN+rVV10 single point with band energies, 3 runs (7 atoms, 64 k-points): from 7 s (bands at 23 k-points) to 9 s (bands at 35 k-points) on 4 vCPUs (AMD EPYC), summing to 24 s.", "Together these used 19 vCPU-minutes."]}}